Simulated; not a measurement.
{"formula": "LuIrSi", "space_group": "Pnma", "property": "Bader charges", "method": {"name": "r²SCAN, with Bader's analysis of the density", "program": "our DFT code", "known_error": "In our tests on over 100 crystals, our DFT code's and VASP's mean charges of an element differed by 0.01 e in the median, and by about 0.3 e at most, in perchlorates, where our DFT code's match a calculation with all the electrons."}, "notes": ["A Bader charge is not an oxidation state: in a salt it's usually smaller, and in an alloy it also counts how the atoms share the space.", "Our own script averages the atoms' charges, and gives any maximum of the density on a bond between two like atoms of a non-metal or metalloid to those atoms.", "Electrons between the atoms, as in an electride, count as an atom's unless the density has a maximum there.", "The values leave out spin–orbit coupling."], "structure": {"cell": {"a": 6.668, "b": 4.143, "c": 7.385}, "sites": [["Lu", "4c", 0.0063, 0.25, 0.1873], ["Ir", "4c", 0.1584, 0.25, 0.564], ["Si", "4c", 0.2948, 0.25, 0.8858]], "relaxed_in": "r²SCAN", "starting_structure": "a measured one from the Crystallography Open Database"}, "values": {"mean_charges_e": {"Lu": 1.67, "Ir": -1.83, "Si": 0.16}, "mean_basin_volumes_Å3": {"Lu": 13.5, "Ir": 23.4, "Si": 14.1}}, "ground_state": {"method": "r²SCAN", "program": "our DFT code", "energy_above_hull_meV_per_atom": 0, "magnetic_order": "none"}, "run_times": {"this_property": ["Our DFT code, r²SCAN single point with Bader charges (12 atoms, 450 k-points): 25 s on 16 vCPUs (AMD EPYC)."]}}